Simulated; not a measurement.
{"formula": "RbLiLa2Se4", "space_group": "Cmcm", "property": "lattice thermal conductivity", "of": {"temperature_K": 600}, "method": {"name": "the phonons' Boltzmann equation with three-phonon, four-phonon and isotope scattering, and wave-like tunnelling between branches, on forces from r²SCAN+rVV10", "program": "The DFT code, phono3py 4.13 and FourPhonon 1.3, with our own scripts for the force constants", "known_error": "In our test of r²SCAN near 300 K on 7 crystals with such strongly damped phonons, it was typically a factor of 1.4 from the measured value, and mostly too low."}, "notes": ["The crystal is taken as perfectly ordered, and any mixing of its elements on one kind of site, as in a solid solution, would usually lower the conductivity, and greatly if their masses differ widely.", "The conductivity is a mean over directions, for the perfect lattice as it is at 0 K, whether or not that survives to this temperature.", "The force constants were fitted to the forces in 86 randomly displaced supercells, with Born charges found by perturbation theory with r²SCAN.", "The strongest bonds set the cubic forces' share, which says little of a loosely held atom.", "The carriers' medians are weighted by the heat that each mode carries, and that of the free path needn't be the product of the other two. These medians follow whichever modes still carry the heat, so more scattering can raise them.", "Branches are counted from the lowest at each wavevector.", "The phonons' mesh has 650 wavevectors, and a listed mode's share of the heat is that of all its equivalent wavevectors together. The modes nearest Γ also stand for the longer waves that the mesh misses, so their shares, and those of the lowest frequencies, depend on the mesh. The four-phonon rates are sampled at random, so the lifetime and share of a mode that is scattered mostly that way can be far off.", "Tunnelling between branches is in the conductivity, and is left out of the shares of the heat and of the medians.", "An element's sites are numbered in the order in which the structure lists them.", "Wavevectors q are in the reciprocal axes of the conventional cell.", "The remaining notes are on the crystal's structure and ground state.", "The gap in r²SCAN+rVV10 is typically 20 to 30% too narrow, by our tests."], "caution": "Some of these results are doubtful; see the notes after them.", "structure": {"cell": {"a": 4.391, "b": 14.599, "c": 14.989}, "sites": [["Rb", "4c", 0, 0.1078, 0.25], ["Li", "4c", 0, 0.8358, 0.25], ["La", "8f", 0, 0.3662, 0.0606], ["Se", "4a", 0, 0, 0], ["Se", "4c", 0, 0.4253, 0.25], ["Se", "8f", 0, 0.2624, 0.6113]], "relaxed_in": "r²SCAN+rVV10", "starting_structure": "a calculated one from the Alexandria database"}, "values": {"conductivity_W_per_m_K": 0.9, "conductivity_by_axis_W_per_m_K": {"a": 1.2, "b": 0.7, "c": 0.78}, "isotopically_pure_conductivity_W_per_m_K": 0.91, "conductivity_in_100_nm_grains_W_per_m_K": 0.77, "conductivity_by_axis_within_one_100_nm_grain_W_per_m_K": {"a": 1.1, "b": 0.59, "c": 0.66}, "frequency_below_which_heat_is_carried_in_100_nm_grains_cm-1": {"50%": 42, "90%": 116}, "percent_of_heat_by_the_lowest_three_branches_in_100_nm_grains": 47, "lattice_thermal_diffusivity_mm2_per_s": 0.66, "isochoric_heat_capacity_MJ_per_m3_K": 1.36, "heat_carriers": {"median_free_path_nm": 11, "median_speed_km_per_s": 1.7, "median_lifetime_ps": 5.3, "percent_of_heat_capacity_that_carries_half_the_heat": 1.2}, "frequency_below_which_heat_is_carried_cm-1": {"50%": 34, "90%": 104}, "percent_of_heat_by_frequency_cm-1": {"0 to 20": 24, "20 to 40": 32, "40 to 60": 12, "60 to 80": 14, "80 to 100": 8, "100 to 120": 3, "120 to 140": 1, "140 to 160": 2, "over 160": 4}, "percent_of_heat_by_branch": {"1": 21, "2": 20, "3": 14, "4": 5, "5": 5, "6": 2, "7 to 48": 32}, "modes_that_carry_the_most_heat": [{"branch": 1, "at": "q = (0, 1/5, 1/5)", "equivalent_wavevectors": 4, "frequency_cm-1": 11, "speed_km_per_s": 1.7, "lifetime_ps": 81, "percent_of_heat": 2.4}, {"branch": 2, "at": "q = (1/13, 1/5, 0)", "equivalent_wavevectors": 4, "frequency_cm-1": 15, "speed_km_per_s": 2.0, "lifetime_ps": 47, "percent_of_heat": 2.4}, {"branch": 3, "at": "q = (0, 1/5, 0)", "equivalent_wavevectors": 2, "frequency_cm-1": 15, "speed_km_per_s": 3.4, "lifetime_ps": 32, "percent_of_heat": 2.1}, {"branch": 3, "at": "q = (0, 0, 1/5)", "equivalent_wavevectors": 2, "frequency_cm-1": 16, "speed_km_per_s": 3.4, "lifetime_ps": 30, "percent_of_heat": 2.0}, {"branch": 3, "at": "q = (1/13, 0, 0)", "equivalent_wavevectors": 2, "frequency_cm-1": 23, "speed_km_per_s": 3.9, "lifetime_ps": 15, "percent_of_heat": 1.9}, {"branch": 2, "at": "q = (1/13, 0, 1/5)", "equivalent_wavevectors": 4, "frequency_cm-1": 16, "speed_km_per_s": 2.1, "lifetime_ps": 34, "percent_of_heat": 1.9}, {"branch": 1, "at": "q = (1/13, 1/5, 1/5)", "equivalent_wavevectors": 8, "frequency_cm-1": 17, "speed_km_per_s": 2.0, "lifetime_ps": 21, "percent_of_heat": 1.8}, {"branch": 2, "at": "q = (1/13, 1/5, 1/5)", "equivalent_wavevectors": 8, "frequency_cm-1": 18, "speed_km_per_s": 2.0, "lifetime_ps": 20, "percent_of_heat": 1.8}], "heat_capacity_weighted_anharmonic_linewidth_percent_of_frequency": 5.1, "that_linewidth_without_four_phonon_scattering_percent": 2.4, "cubic_forces_at_classical_thermal_displacements_percent_of_harmonic": 29, "four_phonon_percent_of_heat_carrying_phonons_scattering": 22, "tunnelling_percent_of_conductivity": 17}, "ground_state": {"method": "r²SCAN+rVV10", "program": "dft", "energy_above_hull_meV_per_atom": 4, "magnetic_order": "none"}, "notes_on_the_results": {"notes": ["The conductivity would be 35% higher without four-phonon scattering, and 1% lower in the relaxation-time approximation.", "Our own correction for the longest sound waves, which phono3py's mesh samples poorly, gives 9% of the conductivity.", "The grains' walls are taken to scatter every phonon. The conductivity in grains includes 0.16 W/(m K) of tunnelling, which was calculated again with the walls' scattering added to the modes' widths. The values by axis within one grain include tunnelling.", "Tunnelling isn't calculated again for the mean values without four-phonon scattering and with one isotope of each element, but is held at 0.16 W/(m K).", "By the fitted force constants, the lowest optical mode at Γ is 26 cm⁻¹, with 50% of its kinetic energy on Se (28% on Se1 and 20% on Se3), 37% on La and 13% on Rb; and the lowest mode of the waves that double the cell, at q = (0, 0, 1/2), is 18 cm⁻¹, moving the atoms mostly along b, with 47% of its kinetic energy on Se (22% on Se3 and 16% on Se1) and 42% on La. Under 40 cm⁻¹ the fit can be off by tens of cm⁻¹, and can hide a weak instability. A mode can be low because its atoms are heavy, so these shares needn't show which atom is held most loosely.", "At 600 K its phonons are strongly damped. Heat then also shifts their frequencies, which is left out, and can change the value by a third or more.", "A separate calculation of its harmonic spectrum, by frozen waves, found no imaginary mode at its own wavevectors."]}, "run_times": {"this_property": ["Drawing of randomly displaced supercells: 1 s on 4 vCPUs (AMD EPYC).", "r²SCAN+rVV10 single point, 90 runs: from 8 s (48 atoms, 4 k-points) to 2.9 min (80 atoms, 12 k-points) on 16 vCPUs, summing to 47 min.", "r²SCAN DFPT permittivity and Born charges with their ground state (16 atoms, 40 k-points, further k-points of its own for the field's response): 33 s on 16 vCPUs (AMD EPYC).", "phono3py and FourPhonon, phonon Boltzmann transport with three-phonon scattering and randomly sampled four-phonon processes, after a fit of force constants to given forces (16 atoms, 650 three-phonon q-points): 4.2 min on 16 vCPUs (AMD EPYC).", "Together these used 14 vCPU-hours."]}}